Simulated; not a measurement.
{"formula": "FeP4", "space_group": "P2_1/c", "property": "the band gap in LAK, TASK, mTASK or HLE17, semilocal stand-ins for a hybrid", "method": {"name": "a meta-GGA made for gaps, starting from the crystal as relaxed in r²SCAN", "program": "VASP 6.6.1", "settings": {"functional": "mTASK"}, "run_in": "mTASK", "in_general": "Each meta-GGA is self-consistent on the ground state's structure and magnetic order, without spin–orbit coupling. Against measured gaps, our mean signed errors for s–p semiconductors and for insulators over 4.5 eV were: TASK +0.1 and −0.5 eV, mTASK +0.4 and +0.5, LAK −0.2 and −2.4, HLE17 −0.3 and −1.7, and r²SCAN −0.6 and −2.5. All were low for oxides with empty d shells, and TASK averaged −0.7 in oxides and fluorides. VASP gives the levels, and our own scripts find the band edges. Any check in GPAW calls Libxc through a wrapper of our own for LAK and HLE17, and makes some of its PAW files afresh."}, "structure": {"cell": {"a": 4.615, "b": 13.641, "c": 6.997, "beta": 101.57}, "sites": [["Fe", "2a", 0, 0, 0], ["Fe", "4e", 0.1426, 0.1695, 0.3812], ["P", "4e", 0.0725, 0.7249, 0.8644], ["P", "4e", 0.1961, 0.5535, 0.2506], ["P", "4e", 0.2636, 0.6129, 0.6953], ["P", "4e", 0.3455, 0.1072, 0.1465], ["P", "4e", 0.3686, 0.056, 0.5706], ["P", "4e", 0.4927, 0.2195, 0.9686]], "relaxed_in": "r²SCAN", "starting_structure": "a calculated one from the Materials Project"}, "values": {"band_gap_in_mTASK_in_eV": 1.58, "excess_of_the_least_direct_gap_over_the_band_gap_in_mTASK_in_eV": 0.03}, "notes_on_the_results": {"notes": ["Band gap in mTASK, by VASP, on the structure that r²SCAN gave: 1.58 eV, indirect, from a point near k = (0.2, 0, −0.38) to a point near k = (0.21, 0, −0.29). At their nearest, the two edges' k-points lie 0.09 Å⁻¹ apart. The least direct gap is 1.61 eV, at a point near k = (0.22, 0, −0.32). Here k is in the reciprocal axes of the conventional cell.", "Band gap in r²SCAN itself, by our DFT code in the ground state: 1.23 eV, indirect, from a point near k = (0.18, 0, −0.43) to a point near k = (0.22, 0, −0.28)."]}, "run_times": {"this_calculation": ["VASP, mTASK ground state and band-edge search (30 atoms, 20 k-points): 51 min on 16 vCPUs (Intel Xeon)."]}}